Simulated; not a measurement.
{"formula": "BaCa2V2O8", "space_group": "R-3", "property": "large polarons", "method": {"name": "r²SCAN, by Fröhlich's model and Feynman's solution of it, from the band masses, the Born charges and the vibrations at Γ", "program": "dft", "known_error": "In our tests on six simple semiconductors and halides, the electrons' coupling lay within 20% of the value that follows from measurements in five (listed by Devreese, arXiv:cond-mat/0004497) and was half of it in CuCl (whose measured phonon we took from memory), and holes, edges of d or f bands and compounds of Pb, Bi or Po weren't tested."}, "notes": ["Masses are in electron masses, at the polar phonons' energy from each band edge, and α is the Fröhlich coupling. The model leaves out short-range forces, which can trap a carrier whatever its α.", "Here k is in the reciprocal vectors of the cell that is given.", "The remaining notes are on the crystal's structure and ground state.", "In our tests on thirteen oxides of pentavalent V, the gap in r²SCAN was from 13% narrower than the measured one to 30% wider, and more often wider."], "caution": "Some of these results are doubtful; see the notes after them.", "values": {"electron_frohlich_coupling": 8.22, "electron_polaron_binding_meV": null, "electron_polaron_mass_m_e": null, "hole_frohlich_coupling": null, "hole_polaron_binding_meV": null, "hole_polaron_mass_m_e": null, "mean_longitudinal_polar_phonon_meV": 51}, "structure": {"cell": {"a": 5.562, "c": 19.838}, "sites": [["Ba", "3a", 0, 0, 0], ["Ca", "6c", 0, 0, 0.199], ["V", "6c", 0, 0, 0.4115], ["O", "6c", 0, 0, 0.3264], ["O", "18f", 0.0096, 0.4191, 0.2269]], "relaxed_in": "r²SCAN", "starting_structure": "a calculated one from the Open Quantum Materials Database"}, "ground_state": {"method": "r²SCAN", "program": "dft", "energy_above_hull_meV_per_atom": 0, "magnetic_order": "none"}, "notes_on_the_results": {"notes": ["ε∞ is 3.69 and ε₀ is 13.0, and 1/ε∞ − 1/ε₀, as a mean over directions, is 0.194. The longitudinal polar modes that screen most lie between 26 and 113 meV. One mean stands for them only roughly.", "Electrons, at the zone-boundary point k = (0.5, 0, 0.5): the conductivity mass is 4.9, and α uses ⟨√m⟩² = 6.0. Summed over the polar modes, α is 8.22, and with a mean phonon of 51 meV the length √(ħ/2mω) is 3.5 Å. The polaron is bound by 509 meV, and its mass is 680. With the band's anisotropy, the coupling is taken to add to the polaron's mass as α = 10.43 would in a round band. By direction and band, the masses run from about 2.8 to 17 or more, so one mass stands for them only roughly. The polaron's binding and mass count as no value, since so strongly coupled a carrier may well trap itself and hop, which a large polaron's model doesn't describe.", "Holes, at a point near k = (0.21, −0.12, 1.33): the conductivity mass is 5.8, and α uses ⟨√m⟩² = 8.8. Summed over the polar modes, α is 9.99, and with a mean phonon of 50 meV the length √(ħ/2mω) is 2.9 Å. The polaron is bound by 678 meV, and its mass is 2500. With the band's anisotropy, the coupling is taken to add to the polaron's mass as α = 13.16 would in a round band. By direction and band, the masses run from about 3.2 to 27 or more, so one mass stands for them only roughly. The polaron's binding and mass are unsure, since so strongly coupled a carrier may well trap itself and hop, which a large polaron's model doesn't describe. None of these numbers for the holes counts as a value, since in r²SCAN another valley at a point near k = (0.29, 0.37, 0.09), or a flat stretch of the band, lies within 0.05 eV of their edge, and the model leaves that out."]}, "run_times": {"this_property": ["r²SCAN DFPT Γ-point phonons, permittivity and Born charges with their ground state (13 atoms, 4×4×4 k-mesh, further k-points of its own for the field's response): 42 s on 16 vCPUs (Intel Xeon).", "r²SCAN single point with band energies, 2 runs (13 atoms, 4×4×4 k-mesh): 12 s (bands at 189 k-points) and 27 s (bands at 393 k-points) on 16 vCPUs (Intel Xeon).", "r²SCAN single point with band energies, 3 runs (13 atoms, 4×4×4 k-mesh): from 7 s (bands at 15 k-points) to 11 s (bands at 30 k-points) on 4 vCPUs (Intel Xeon), summing to 28 s.", "Together these used 23 vCPU-minutes."]}}